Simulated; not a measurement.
{"formula": "Sn2SiS4", "space_group": "P2_1/c", "property": "dielectric response", "method": {"name": "r²SCAN perturbation theory for the field, and r²SCAN+rVV10 finite displacements for the vibrations, at 0 K", "program": "dft", "known_error": "In our tests against measurements, in r²SCAN, electronic permittivities of main-group and closed-shell compounds were typically 4% too high (65 crystals), and static ones from 20 to 40 were 16% off (20, mostly measured at room temperature)."}, "notes": ["The indices and the reflectance, at normal incidence, hold well below the gap and above the vibrations, and the polarisability is by Clausius and Mossotti's relation. A single permittivity is a mean over directions, and the single index and the reflectance follow from the mean electronic permittivity. The principal indices are listed lowest first, and the birefringence is their spread.", "Tensors have x along a and y in the plane of a and b, and a Born tensor is that of the atom at its site's listed position, with a row for each direction of the field. An element's sites are numbered in the structure's order.", "The listed frequencies are harmonic, at Γ and transverse, with each degenerate set given once. Stability away from Γ wasn't calculated.", "The values leave out spin–orbit coupling.", "The remaining notes are on the crystal's structure and ground state.", "The gap in r²SCAN+rVV10 is typically 20 to 30% too narrow, by our tests."], "structure": {"cell": {"a": 8.238, "b": 8.309, "c": 11.225, "beta": 117.19}, "sites": [["Sn", "4e", 0.0059, 0.2409, 0.3932], ["Sn", "4e", 0.4503, 0.1519, 0.6955], ["Si", "4e", 0.2946, 0.7152, 0.48], ["S", "4e", 0.0652, 0.6313, 0.9139], ["S", "4e", 0.2469, 0.5364, 0.599], ["S", "4e", 0.3037, 0.6199, 0.3058], ["S", "4e", 0.4516, 0.1792, 0.3961]], "relaxed_in": "r²SCAN+rVV10", "starting_structure": "a calculated one from the Materials Project"}, "values": {"static_permittivity": 21.9, "electronic_permittivity": 7.32, "ionic_permittivity": 14.6, "refractive_index": 2.71, "principal_refractive_indices": [2.65, 2.654, 2.812], "birefringence": 0.162, "reflectance_below_the_gap": 0.212, "electronic_polarisability_Å3_per_formula_unit": 27.7, "static_permittivity_tensor": [[18.2, 0, 0.6], [0, 27.4, 0], [0.6, 0, 20.0]], "electronic_permittivity_tensor": [[7.06, 0, -0.11], [0, 7.02, 0], [-0.11, 0, 7.89]], "born_charges_e": [{"site": "Sn1", "mean": 3.34, "tensor": [[3.52, -0.19, 0.2], [-0.17, 2.94, 0.02], [0.35, -0.19, 3.55]]}, {"site": "Sn2", "mean": 3.4, "tensor": [[2.82, 0.51, -0.19], [0.28, 3.75, 0.47], [-0.42, 0.63, 3.62]]}, {"site": "Si", "mean": 2.69, "tensor": [[2.98, -0.48, -0.59], [-0.15, 1.39, 0.01], [-0.45, 0.66, 3.69]]}, {"site": "S1", "mean": -2.34, "tensor": [[-2.59, -0.94, 0.52], [-0.61, -2.12, -0.45], [0.77, -0.54, -2.32]]}, {"site": "S2", "mean": -2.25, "tensor": [[-2.26, 0.11, -0.52], [0.15, -2.23, -0.08], [-0.52, 0.11, -2.25]]}, {"site": "S3", "mean": -2.51, "tensor": [[-2.7, 0.26, 0.35], [0.08, -1.71, -0.36], [0.16, -0.21, -3.1]]}, {"site": "S4", "mean": -2.33, "tensor": [[-1.78, -0.4, 0.24], [-0.37, -2.02, 0.34], [0.12, -0.16, -3.2]]}], "infrared_active_frequencies_cm-1": [27, 34, 51, 65, 66, 69, 74, 80, 89, 97, 106, 110, 117, 132, 141, 154, 167, 174, 186, 196, 197, 212, 213, 230, 231, 256, 256, 263, 270, 271, 285, 388, 396, 494, 495, 497, 508, 540, 548], "permittivity_that_each_adds": [0.01, 0.63, 1.04, 1.54, 0.54, 0.58, 0.05, 2.88, 0.28, 0.63, 0.79, 0.02, 0.4, 1.46, 0.07, 1.54, 0.39, 0.01, 0.0, 0.03, 0.0, 0.0, 0.05, 0.02, 0.2, 0.12, 0.0, 0.34, 0.01, 0.29, 0.02, 0.0, 0.0, 0.33, 0.12, 0.01, 0.0, 0.17, 0.0], "other_optical_frequencies_cm-1": [33, 42, 45, 46, 53, 61, 64, 68, 76, 86, 93, 96, 100, 106, 110, 131, 145, 158, 165, 167, 179, 183, 186, 203, 203, 211, 226, 247, 256, 267, 269, 277, 278, 291, 394, 394, 496, 498, 500, 508, 547, 553], "highest_polar_longitudinal_frequency_cm-1": 561}, "ground_state": {"method": "r²SCAN+rVV10", "program": "dft", "energy_above_hull_meV_per_atom": 6, "magnetic_order": "none"}, "notes_on_the_results": {"notes": ["Of the 14.6 that the ions add to the mean permittivity, 2.88 comes from the vibration at 80 cm⁻¹ (kinetic energy 53% Sn, 36% S and 10% Si), 1.54 from that at 65 cm⁻¹ (76% Sn and 19% S) and 1.54 from that at 154 cm⁻¹ (57% S, 25% Sn and 17% Si). The lowest vibration that adds 0.1 or more is at 34 cm⁻¹ (88% Sn and 11% S), and adds 0.63. The polar vibrations' mean frequency, weighted by what each adds and taken over inverse squares, is 78 cm⁻¹.", "The lowest optical vibration's kinetic energy is 85% Sn and 14% S, and the highest one's 64% Si and 36% S.", "The structure's symmetry forbids piezoelectricity."]}, "run_times": {"this_property": ["r²SCAN+rVV10 finite-difference Γ-point phonons with their ground state (28 atoms, 24 k-points): 12 min on 16 vCPUs (Intel Xeon).", "r²SCAN DFPT permittivity and Born charges with their ground state (28 atoms, 24 k-points, further k-points of its own for the field's response): 48 s on 16 vCPUs (AMD EPYC).", "Together these used 3.4 vCPU-hours."]}}